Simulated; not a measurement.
{"formula": "BaIn6Ge2", "space_group": "P4/mmm", "property": "optical response and colour of a metal", "method": {"name": "r²SCAN", "program": "dft", "known_error": "In our tests on 21 metals, its reflectance near 633 nm missed the measured one by 4 percentage points in the median, but by 19 to 28 in copper, TiN and AuAl₂, and in an earlier test by 38 in VN."}, "notes": ["The spectrum is that of independent particles, without local fields or spin–orbit coupling. The free electrons' damping isn't calculated, but taken as 0.1 eV. The transitions between bands are smeared by 0.1 eV, and their lifetimes, which would smooth peaks and dips, are left out.", "A reflectance is a flat surface's at normal incidence, and the colour is that of its mirror reflection in daylight. They and ε are means over polarisations. The film is free-standing and has that mean ε, and the sunlight is AM1.5G. The sphere is far smaller than the wavelength, and a value for a range is a mean over photon energy. The dip is the lowest clear local minimum from 390 to 750 nm, and its place is only rough.", "The lowest plasmon is taken as the first energy at which ε₁ rises through zero with an ε₂ under 2, or under 5 if that zero is sharp. The strongest peak of energy loss can lie far higher. Over 8 eV ε₁ often grazes zero, so the plasmon can be many eV wide, and another zero could have counted. Its energy hasn't been tested against measurement."], "structure": {"cell": {"a": 4.638, "c": 11.24}, "sites": [["Ba", "1a", 0, 0, 0], ["In", "1b", 0, 0, 0.5], ["In", "1d", 0.5, 0.5, 0.5], ["In", "4i", 0, 0.5, 0.2774], ["Ge", "2h", 0.5, 0.5, 0.1128]], "relaxed_in": "r²SCAN", "starting_structure": "a calculated one from the Alexandria database"}, "values": {"unscreened_plasma_energy_of_free_electrons_eV": 5.45, "polarisation_of_plasmon_and_onset": "none, as they are those of the mean ε", "lowest_plasmon_eV": 11.3, "interband_onset_eV": null, "reflectance_percent": {"450 nm": 73, "550 nm": 73, "633 nm": 74, "650 nm": 75}, "permittivity_at_633_nm": {"ε1": -21, "ε2": 26}, "dip_in_reflectance": {"wavelength_nm": 480, "reflectance_percent": 72}, "interband_ε2": {"0.5 eV": 96, "0.75 eV": 73, "1 eV": 77, "1.25 eV": 56, "1.5 eV": 41, "2 eV": 24, "3 eV": 12, "5 eV": 2.6}, "plasmonic_quality_−ε1/ε2_at_633_nm": 0.84, "colour_CIELAB": {"L*": 89, "a*": 0, "b*": 1, "C*": 1}, "sunlight_absorbed_by_an_opaque_piece_percent": 24, "daylight_through_a_10_nm_film_percent": 16, "width_of_hyperbolic_range_eV": 0.0, "absorption_of_a_small_sphere_in_water_um2_per_um3": {"400 to 700 nm": 9.5, "700 to 1350 nm": 2.5}, "mean_interband_ε2_from_800_to_2500_nm": 67}, "ground_state": {"method": "r²SCAN", "program": "dft", "energy_above_hull_meV_per_atom": 108, "magnetic_order": "none"}, "notes_on_the_results": {"notes": ["The free electrons' plasma energy is 5.45 eV (5.5 across c and 5.4 along c). With the transitions between bands, the lowest plasmon lies at 11.30 eV, where the mean ε₁ rises through zero and ε₂, with the free electrons' part, is 0.23.", "The mean ε₂ of the transitions between bands is already over 1 at 0.3 eV, the lowest energy that is looked at, so no onset is given. A clear window, in which it stays under 1 just above the plasmon, is looked for only where the plasmon lies under 5 eV.", "At 633 nm, by axis, ε is −16 + 26i across c and −33 + 25i along c. Depending on the polarisation, it reflects 71% across c and 82% along c, a contrast of 12 points by the unrounded values.", "The absorption of a small sphere of it in water has no strong, clear peak between 0.5 and 5 eV, but rises to 118 μm² per μm³ by 5 eV. The sphere's plasmon needs ε₁ near −3.5 and a small ε₂."]}, "run_times": {"this_property": ["r²SCAN single point with independent-particle optics (9 atoms, 256 k-points, 128-point k-mesh for the optics, 132 bands, k·p interpolation between the k-points): 2.0 min on 4 vCPUs (Intel Xeon)."]}}